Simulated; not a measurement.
{"formula": "Sc2NbRu3", "space_group": "Cmmm", "property": "relaxed structure and formation energy", "method": {"name": "r²SCAN", "program": "dft", "known_error": "On alloys and other crystals with few anions or none in our tests, it missed measured formation enthalpies by 0.05 eV per atom and volumes by 1.5% on average. Its competing phases and elements may have used any of our builds. Put on one zero, their energies agreed within 0.13 meV per atom in nine of ten, but about one magnetic run in fifty ended in another state."}, "notes": ["A learned potential took the relaxation's first steps, and DFT finished it. No distortion of lower symmetry was looked for, except any that an order of spins or orbitals brings, so the crystal may be unstable against one.", "The hull is built from a list of measured and predicted phases of these elements, in the same method. Most of those were relaxed by a learned potential and then loosely by DFT, which in a few left the potential's cell as it was.", "In our tests the cohesive energies of 22 transition metals missed by 0.4 eV per atom on average, and a compound carries its elements' errors in proportion.", "The states at the Fermi level are averaged over about 0.1 eV.", "A label such as Sc1 counts that element's sites, in the structure's order.", "The formation energy is relative to hcp Sc (ferromagnetic in r²SCAN, unlike the real metal; the moments lower that metal by about 40 meV per Sc atom), bcc Nb and hcp Ru."], "caution": "Some of these results are doubtful; see the notes after them.", "values": {"formation_energy_eV_per_atom": -0.63, "energy_above_hull_meV_per_atom": 0, "cohesive_energy_eV_per_atom": 6.19, "band_gap_eV": 0.0, "states_at_fermi_level_per_eV_per_atom": 0.29, "unenhanced_sommerfeld_coefficient_mJ_per_K2_per_mol_of_atoms": 0.68, "density_g_per_cm3": 8.35, "volume_Å3_per_atom": 16.11, "magnetic_order": "none", "dimensions_of_bonding": 3, "is_polar": false, "nearest_neighbours_Å": {"Nb–Ru": 2.69, "Sc–Ru": 2.73}, "neighbours": {"Sc1": "8 Ru (4 at 2.79 and 4 at 2.83 Å) and 6 Sc (4 at 3.17 and 2 at 3.19 Å)", "Sc2": "8 Ru (4 at 2.73 and 4 at 2.75 Å), 4 Nb at 3.16 Å and 2 Sc at 3.19 Å", "Sc3": "8 Ru (2 at 2.77, 2 at 2.78 and 4 at 2.80 Å), 4 Sc (2 at 3.17 and 2 at 3.19 Å) and 2 Nb at 3.19 Å", "Nb": "8 Ru (2 at 2.69, 2 at 2.71 and 4 at 2.72 Å), 4 Sc (2 at 3.16 and 2 at 3.19 Å) and 2 Nb at 3.21 Å", "Ru1": "2 Nb at 2.71 Å, 6 Sc (2 at 2.73, 2 at 2.78 and 2 at 2.79 Å) and 6 Ru (1 at 3.09, 4 at 3.21 and 1 at 3.30 Å)", "Ru2": "3 Nb (1 at 2.69 and 2 at 2.72 Å), 5 Sc at 2.75 to 2.83 Å and 5 Ru (1 at 3.05, 2 at 3.11 and 2 at 3.21 Å)"}, "lowest_mixture_of_other_formulas": [{"formula": "Sc3NbRu4", "space_group": "I4/mmm", "share_of_atoms": 0.667, "formation_energy_eV_per_atom": -0.622, "structure_is_from": "Alexandria"}, {"formula": "ScNbRu2", "space_group": "Fm-3m", "share_of_atoms": 0.333, "formation_energy_eV_per_atom": -0.595, "structure_is_from": "the Materials Project"}], "energy_above_that_mixture_meV_per_atom": -17}, "structure": {"cell": {"a": 4.496, "b": 13.469, "c": 6.386}, "sites": [["Sc", "2a", 0, 0, 0], ["Sc", "2d", 0, 0, 0.5], ["Sc", "4i", 0, 0.3338, 0], ["Nb", "4j", 0, 0.335, 0.5], ["Ru", "4l", 0, 0.5, 0.258], ["Ru", "8n", 0, 0.17, 0.2616]], "relaxed_in": "r²SCAN", "before_relaxation": {"source": "a guess, made by putting other elements into another crystal's structure, and relaxing or resizing it with learned potentials", "space_group": "Cmmm", "cell": {"a": 4.517, "b": 13.527, "c": 6.406}, "sites": [["Sc", "2a", 0, 0, 0], ["Sc", "2d", 0, 0, 0.5], ["Sc", "4i", 0, 0.3331, 0], ["Nb", "4j", 0, 0.3368, 0.5], ["Ru", "4l", 0, 0.5, 0.2588], ["Ru", "8n", 0, 0.1707, 0.2641]]}}, "notes_on_the_results": {"notes": ["Learned potentials relaxed some other structures of this formula and put them higher, and DFT didn't calculate them, so one may still be lower.", "The relaxed crystal is itself among the listed phases, one built by analogy with a form of Sc₂NbOs₃.", "No lower state came from starting with parallel spins.", "Its electrons could fill whole bands, but these overlap the next by at least 1.83 eV."]}, "run_times": {"relaxation_and_ground_state": ["The learned potential PET-MAD, first guess at the structure, which DFT may not use (12 atoms): 11 s on 4 vCPUs (Intel Xeon).", "r²SCAN single point, 4 runs (12 atoms): from 12 s (160 k-points, light settings) to 26 s (48 k-points, spin-polarised) on 4 vCPUs (Intel Xeon), summing to 85 s.", "r²SCAN single point (12 atoms, 480 k-points): 12 s on 16 vCPUs (Intel Xeon).", "r²SCAN relaxation, 2 runs (12 atoms): 11 s (192 k-points, 5 steps) and 26 s (480 k-points, 4 steps) on 16 vCPUs.", "r²SCAN single point with band energies (12 atoms, 216 k-points, bands at 214 k-points): 30 s on 16 vCPUs (Intel Xeon).", "Together these used 27 vCPU-minutes."]}}